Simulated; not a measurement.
{"formula": "Tl3La2AcSe6", "space_group": "C2/m", "property": "Bader charges", "method": {"name": "r²SCAN+rVV10, with Bader's analysis of the density", "program": "our DFT code", "known_error": "In our tests on over 100 crystals, our DFT code's and VASP's mean charges of an element differed by 0.01 e in the median, and by about 0.3 e at most, in perchlorates, where our DFT code's match a calculation with all the electrons."}, "notes": ["A Bader charge is not an oxidation state: in a salt it's usually smaller, and in an alloy it also counts how the atoms share the space.", "Our own script averages the atoms' charges, and gives any maximum of the density on a bond between two like atoms of a non-metal or metalloid to those atoms.", "The values leave out spin–orbit coupling.", "The remaining notes are on the crystal's structure and ground state.", "The gap in r²SCAN+rVV10 is typically 20 to 30% too narrow, by our tests."], "values": {"mean_charges_e": {"Tl": 0.55, "La": 1.84, "Ac": 1.98, "Se": -1.22}, "mean_basin_volumes_Å3": {"Tl": 32.5, "La": 22.4, "Ac": 25.8, "Se": 36.8}}, "structure": {"cell": {"a": 7.69, "b": 13.313, "c": 8.014, "beta": 108.64}, "sites": [["Tl", "2a", 0, 0, 0], ["Tl", "4g", 0, 0.3343, 0], ["La", "4h", 0, 0.1667, 0.5], ["Ac", "2d", 0, 0.5, 0.5], ["Se", "4i", 0.2306, 0, 0.7157], ["Se", "8j", 0.2432, 0.3294, 0.7178]], "relaxed_in": "r²SCAN+rVV10", "starting_structure": "a calculated one from the Alexandria database"}, "ground_state": {"method": "r²SCAN+rVV10", "program": "our DFT code", "energy_above_hull_meV_per_atom": 12, "magnetic_order": "none"}, "run_times": {"this_property": ["Our DFT code, r²SCAN+rVV10 single point with Bader charges (12 atoms, 96 k-points): 22 s on 16 vCPUs (Intel Xeon)."]}}